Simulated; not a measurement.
{"step": "COH* → OH* + C*", "face": "CsCl-type RuSi(110)", "about": "Part of a network of reactions for the thermal atomic layer deposition of RuSi on itself. The slab was cut from the crystal at rev-vdW-DF2's lattice (a = 2.931 Å), and is 6.3 Å thick, with its lowest 50% of atoms held and Ru and Si outermost. In rev-vdW-DF2 it had the lowest surface energy of 8 endings of 5 low-index faces that aren't polar, each in its smallest cell, at chemical potentials midway between those of the film's equilibria with its two neighbouring solids. In rev-vdW-DF2's tests of this slab with Cl, CO and an adatom, a finer k-mesh than the energies' moved an energy of adsorption by up to 0.03 eV (1.5%), a wider cell (where the site was the same) by 0.02 eV (1.1%), and more held layers by 0.04 eV (2.2%), where the percentages are of those energies' mean size. The film is taken to be this form of the crystal, though it may grow in another, or be amorphous.", "method": "Plane-wave PAW DFT in our DFT code. rev-vdW-DF2 made the structures and vibrations, from starts that learned potentials proposed, and r²SCAN+rVV10, optB88-vdW and RPBE are single points on those structures. optB88-vdW is close kin to rev-vdW-DF2, so their agreement shows little, and RPBE has no dispersion, so it binds large fragments too weakly. A star marks what is adsorbed. Each fragment is alone in its cell on a clean face, where a film that grows is crowded and rough. Energies are electronic, with no zero-point energy unless they say so. The slab is Ru32Si32, with its lowest 32 atoms held, in a cell of 0.97 nm² by 22.5 Å, with a dipole correction. Its k-mesh is 2×2 shifted for structures and 3×3 for energies, which are extrapolated from a Gaussian smearing of 0.2 eV. Each energy had a search for lower electronic states. rev-vdW-DF2's also tested for a magnet, and the other methods have spin only where it found one. Wavenumbers are with the slab held still, so by the reduced mass the stretch of a bond to one of its atoms is too low, by up to about half where that atom is much the lighter. Reactants and products are each at their lowest found, and apart, from runs that aren't among those timed here. Atoms count as bonded within 1.22 times the sum of their covalent radii plus 0.1 Å, and hollows of different stacking aren't told apart.", "search": "The learned potential PET-MAD began 18 scans and 40 guesses with the bonds half made, and refined the lowest, which it also tried at 24 other places. Another learned potential climbed from 32 copies of the lowest tops. DFT tried 4 of the lowest paths, and a lower one may exist. Moves between sites and conformers are taken to be faster than the step. One calculator jumped between all these structures, which is the likely cause of any warning on its trajectory's energy.", "known_errors": ["Against 15 barriers of small molecules on Ru, Rh, Ir and NiAl, derived from measurements (three are those of functionals that match molecular beams, one of them RPBE), the mean absolute error was 0.41 eV (46% of the mean size) in rev-vdW-DF2, 0.50 (55%) in r²SCAN+rVV10, 0.35 (39%) in optB88-vdW and 0.16 (18%) in RPBE. On average rev-vdW-DF2 put the 7 from the gas 0.56 eV (77%) too low, the 5 splittings on the surface 0.29 eV (31%) too low and the 3 recombinations 0.28 eV (22%) too high. In rev-vdW-DF2, 29 differences between them of over 0.2 eV (0.87 on average) were 58% off, and 86% had the right sign. So rev-vdW-DF2 missed our pass mark (0.2 eV and 25%, with differences under 50% off and 85% right in sign). RPBE met it. Trends between faces are barely tested. No measured case had a halogen, a precursor or a large ligand, or was on Mo or a silicide.", "A random 162 steps were searched again on PET-MAD alone, about three times as hard and from another seed. In rev-vdW-DF2 its top was over 0.1 eV lower (about 14% of a typical barrier) in 24, and that much higher in 11. Only 10 of the lower ones were converged saddles that lead to the products, and those were at most 0.5 eV lower.", "As a test of the program alone, VASP made r²SCAN+rVV10 single points on the same structures for 1099 steps of smaller fragments without spin. Its barriers differed from our DFT code's by a mean 0.004 eV (0.6% of their mean size), and by at most 0.03."], "outcome": "The top is a saddle that was converged on DFT's forces, with a negative curvature along its mode. DFT relaxations from its two sides gave the structures before and after it. Those could stop at 0.05 eV/Å, so either may be a shelf and no true minimum.", "top_above_the_reactants_eV": {"rev-vdW-DF2": 1.09, "r²SCAN+rVV10": 1.14, "optB88-vdW": 0.91, "RPBE": 1.15, "range": "0.24 eV, 22% of their mean size (0.23 eV without RPBE)"}, "reaction_energy_eV": {"rev-vdW-DF2": -0.23, "r²SCAN+rVV10": -0.34, "optB88-vdW": -0.42, "RPBE": -0.13, "range": "0.29 eV, 104% of their mean size (0.19 eV without RPBE)", "signs": "agree"}, "rates": {"about": "By transition-state theory, at kT/h over the highest in free energy of the top and the two sides, with no tunnelling, diffusion or count of equivalent paths. Where two fragments meet, a constant is per site, and is to be multiplied by both coverages. The adsorbate's atoms vibrate harmonically on a rigid slab, with imaginary modes and those under 50 cm⁻¹ raised to that, which understates the entropy of what is loosely bound.", "°C": [200, 300, 400], "forward": {"rev-vdW-DF2_zero_point_change_to_the_top_eV": -0.05, "rev-vdW-DF2_prefactor_over_the_top_at_300_°C_per_s": "4.3e+12", "log10_rate_constant_per_s": {"rev-vdW-DF2": [1.5, 3.5, 4.9], "r²SCAN+rVV10": [0.9, 3.0, 4.5], "optB88-vdW": [3.4, 5.1, 6.2], "RPBE": [0.9, 3.0, 4.4], "range": [2.5, 2.1, 1.8], "range_without_RPBE": [2.5, 2.1, 1.7]}}, "backward": {"rev-vdW-DF2_zero_point_change_to_the_top_eV": -0.01, "rev-vdW-DF2_prefactor_over_the_top_at_300_°C_per_s": "2.3e+12", "log10_rate_constant_per_s": {"rev-vdW-DF2": [-1.5, 0.9, 2.6], "r²SCAN+rVV10": [-3.3, -0.6, 1.3], "optB88-vdW": [-1.7, 0.8, 2.5], "RPBE": [-1.1, 1.2, 2.9], "range": [2.2, 1.8, 1.6], "range_without_RPBE": [1.8, 1.5, 1.3]}}}, "in_rev-vdW-DF2": {"apart": {"COH*": "C to 2 Ru and 1 Si", "C*": "C to 3 Ru and 2 Si", "OH*": "O to 1 Si"}, "along_the_path": {"before": {"eV_against_the_top_on_the_structures_mesh": -1.17, "parting_C1–O2_Å": 1.35, "bonded": "C to 2 Ru and 1 Si"}, "top": {"eV_against_the_top_on_the_structures_mesh": 0.0, "parting_C1–O2_Å": 1.67, "bonded": "C to 2 Ru and 1 Si; O to 1 Si"}, "after": {"eV_against_the_top_on_the_structures_mesh": -1.82, "parting_C1–O2_Å": 2.9, "bonded": "C to 2 Ru and 1 Si; O to 1 Si"}}, "at_the_top": {"bonds_to_the_slab_Å": {"C1–Si(s)": [1.82], "C1–Ru(s)": [2.01, 2.02], "O2–Si(s)": [2.01]}, "own_bonds_Å": {"C1–O2": 1.67, "O2–H3": 0.98}, "bader_charge_e": -1.29, "bader_charges_e": {"C1": -0.81, "O2": -1.04, "H3": 0.56}, "work_function_eV": {"clean": 5.14, "with_it": 4.91}, "d_band_centre_of_the_bonded_atoms_when_clean_eV": -1.33, "largest_move_of_a_slab_atom_Å": 1.18, "wavenumbers_cm-1": "255i 140 270 428 461 576 756 852 3561", "structure_Å": "C1 0.00 0.00 0.83; O2 0.36 -0.31 2.43; H3 0.67 0.54 2.82; Si(s) 1.48 -1.05 0.94; Ru(s) -1.70 -0.56 -0.11; Ru(s) -0.03 1.78 -0.11"}}, "notes_on_the_results": {"doubts": ["The top moves an atom of the slab by 1.18 Å, so it doesn't simply lie on the face as that was cut.", "The minimum just after the top lies 0.56 eV below the products apart, so the way back from there is that much higher."]}, "run_times": ["a search for a fragment's poses with the learned potential PET-MAD (67 atoms): 89 s on 16 vCPUs (AMD EPYC).", "a search for a step's saddles with the learned potential PET-MAD (67 atoms): 263 s on 16 vCPUs (AMD EPYC).", "rev-vdW-DF2 search for a saddle and its ends in our DFT code, with the learned potential PET-MAD choosing the steps, 2 runs (67 atoms): 265 to 382 s each on 16 vCPUs (AMD EPYC).", "rev-vdW-DF2 relaxation of a slab in our DFT code (64 atoms): 22 s on 16 vCPUs (AMD EPYC).", "rev-vdW-DF2 single point on a slab in our DFT code, with a search for lower electronic states, 3 runs (64 to 67 atoms): 13 to 132 s each on 16 vCPUs (AMD EPYC).", "r²SCAN+rVV10 single point on a slab in our DFT code, with a search for lower electronic states, 2 runs (64 to 67 atoms): 57 to 68 s each on 16 vCPUs (AMD EPYC).", "optB88-vdW single point on a slab in our DFT code, with a search for lower electronic states, 2 runs (64 to 67 atoms): 25 to 34 s each on 16 vCPUs (AMD EPYC).", "RPBE single point on a slab in our DFT code, with a search for lower electronic states, 2 runs (64 to 67 atoms): 15 to 21 s each on 16 vCPUs (AMD EPYC).", "searches for saddles and their ends with a learned potential, and not DFT (67 atoms): 30 s on one shared H100.", "rev-vdW-DF2 force constants of an adsorbate by finite differences in our DFT code (67 atoms): 148 s on 16 vCPUs (AMD EPYC)."]}